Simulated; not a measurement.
{"formula": "ScCoAl2", "space_group": "Cmcm", "property": "relaxed structure and formation energy", "method": {"name": "r²SCAN", "program": "dft", "known_error": "On alloys and other crystals with few anions or none in our tests, it missed measured formation enthalpies by 0.05 eV per atom and volumes by 1.5% on average. Its competing phases and elements may have used any of our builds. Put on one zero, their energies agreed within 0.13 meV per atom in nine of ten, but about one magnetic run in fifty ended in another state."}, "notes": ["A learned potential took the relaxation's first steps, and DFT finished it. No distortion of lower symmetry was looked for, except any that an order of spins or orbitals brings, so the crystal may be unstable against one.", "The hull is built from a list of measured and predicted phases of these elements, in the same method. Most of those were relaxed by a learned potential and then loosely by DFT, which in a few left the potential's cell as it was.", "In our tests the cohesive energies of 22 transition metals missed by 0.4 eV per atom on average, and a compound carries its elements' errors in proportion.", "The states at the Fermi level are averaged over about 0.1 eV.", "The formation energy is relative to hcp Sc (ferromagnetic in r²SCAN, unlike the real metal; the moments lower that metal by about 40 meV per Sc atom), ferromagnetic fcc Co (lower in r²SCAN than its usual form) and fcc Al.", "r²SCAN puts the magnetic metals Cr, Fe and Co too low in energy beside many of their compounds, so one that has been made can seem unstable, most of all where that element is among its competing phases. In our tests, the formation energies of CoSb, Co₂P, Zr₂Co, HfCo₂, FeGe, FeSi and Cr₃Si lay about 0.1 to 0.2 eV per atom above measured ones, but those of Pt's alloys with Cr or Fe (CrPt₃, FePt, FePt₃ and Fe₃Pt) lay about as far below."], "structure": {"cell": {"a": 3.955, "b": 9.331, "c": 6.808}, "sites": [["Sc", "4c", 0, 0.0639, 0.25], ["Co", "4c", 0, 0.7878, 0.25], ["Al", "8f", 0, 0.348, 0.0537]], "relaxed_in": "r²SCAN", "before_relaxation": {"source": "a calculated one from the Alexandria database", "space_group": "Cmcm", "cell": {"a": 3.97, "b": 9.368, "c": 6.855}, "sites": [["Sc", "4c", 0, 0.0649, 0.25], ["Co", "4c", 0, 0.786, 0.25], ["Al", "8f", 0, 0.3502, 0.0536]]}}, "values": {"formation_energy_eV_per_atom": -0.508, "energy_above_hull_meV_per_atom": 29, "cohesive_energy_eV_per_atom": 4.49, "band_gap_eV": 0.0, "states_at_fermi_level_per_eV_per_atom": 0.68, "unenhanced_sommerfeld_coefficient_mJ_per_K2_per_mol_of_atoms": 1.61, "density_g_per_cm3": 4.17, "volume_Å3_per_atom": 15.7, "magnetic_order": "none", "dimensions_of_bonding": 3, "is_polar": false, "nearest_neighbours_Å": {"Co–Al": 2.42, "Sc–Co": 2.58}, "neighbours": {"Sc": "3 Co (1 at 2.58 and 2 at 2.88 Å), 10 Al (2 at 2.97, 4 at 2.98 and 4 at 3.12 Å) and 2 Sc at 3.61 Å", "Co": "6 Al (2 at 2.42 and 4 at 2.45 Å) and 3 Sc (1 at 2.58 and 2 at 2.88 Å)", "Al": "3 Co (1 at 2.42 and 2 at 2.45 Å), 4 Al (1 at 2.67, 2 at 2.79 and 1 at 2.93 Å) and 5 Sc (1 at 2.97, 2 at 2.98 and 2 at 3.12 Å)"}, "shortest_distances_of_other_pairs_Å": {"Co–Co": 3.96}, "lowest_mixture_of_other_formulas": [{"formula": "Sc2CoAl3", "space_group": "P6_3/mmc", "share_of_atoms": 0.75, "formation_energy_eV_per_atom": -0.536, "structure_is_by_analogy": true}, {"formula": "CoAl", "space_group": "Pm-3m", "share_of_atoms": 0.25, "formation_energy_eV_per_atom": -0.537, "structure_is_from": "the Materials Project"}], "energy_above_that_mixture_meV_per_atom": 29}, "notes_on_the_results": {"notes": ["Another structure of this formula, one from Alexandria in space group Pnma, lies 14 meV per atom below the crystal. That structure has a formation energy of −0.522 eV per atom and 15.6 Å³ per atom, and is listed with 32 atoms in its primitive cell. On its own mesh of k-points, that structure's gap is zero in r²SCAN.", "The relaxed crystal is itself among the listed phases, one built by analogy with a form of ScNiAl₂.", "No lower state came from starting with parallel or opposed spins."]}, "run_times": {"relaxation_and_ground_state": ["The learned potential PET-OMat, first guess at the structure, which DFT may not use (8 atoms): 15 s on 4 vCPUs (AMD EPYC).", "r²SCAN single point, 8 runs (8 atoms): from 8 s (80 k-points, spin-polarised) to 21 s (240 k-points, spin-polarised, light settings) on 4 vCPUs, summing to 1.7 min.", "r²SCAN single point, 4 runs (16 atoms, spin-polarised, light settings): from 12 s to 19 s (both of those: 120 k-points) on 16 vCPUs, summing to 59 s.", "r²SCAN relaxation (8 atoms, 288 k-points, 6 steps): 7 s on 16 vCPUs (AMD EPYC).", "r²SCAN single point with band energies (8 atoms, 400 k-points, bands at 295 k-points): 9 s on 16 vCPUs (AMD EPYC).", "Together these used 28 vCPU-minutes."]}}